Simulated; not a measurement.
{"formula": "La2Pd2O5", "space_group": "P4_2/m", "property": "point defect", "of": {"defect": "N on O's site", "site": ["O", "8k", 0.2018, 0.5944, 0.2423]}, "method": {"name": "HSE06 supercell at one k-point, with the atoms held where r²SCAN left them after a search in PBEsol, and corrected for its size, with a higher spin's energy counted from its closed shell's by a second code", "program": "VASP 6.6.1, with our DFT code for the band gap and the permittivities, our DFT code for the energy of a higher spin against its closed shell, and pydefect 0.10.1 for the correction", "known_error": "Only two deep acceptors' levels were checked, which were 0.06 and 0.13 eV deeper than measured. None of those checks against measurement had a state whose energy was counted from its closed shell's by a second code, as one is here."}, "notes": ["In such a compound of Pd, HSE06's gap may be too wide as well as too narrow, and the levels' depths err with it.", "The remaining notes are on the crystal's structure and ground state.", "In our tests on compounds of Rh, Ir, Pd, Pt or Au with oxygen or a halogen, the gap in r²SCAN was typically 30 to 50% narrower than HSE06's, which may itself be too wide."], "caution": "Some of these results are doubtful; see the notes after them.", "values": {"host_band_gap_eV": 2.87, "stable_charges": null, "transition_levels": [{"charges": "+1/0", "above_valence_band_eV": null, "below_conduction_band_eV": null}, {"charges": "0/-1", "above_valence_band_eV": 1.5, "below_conduction_band_eV": 1.37}]}, "structure": {"cell": {"a": 6.711, "c": 5.625}, "sites": [["La", "4j", 0.1078, 0.2632, 0], ["Pd", "4j", 0.4052, 0.6898, 0], ["O", "2e", 0, 0, 0.25], ["O", "8k", 0.2018, 0.5944, 0.2423]], "relaxed_in": "r²SCAN", "starting_structure": "a measured one from the Crystallography Open Database"}, "ground_state": {"method": "r²SCAN", "program": "our DFT code", "energy_above_hull_meV_per_atom": 0, "magnetic_order": "none"}, "notes_on_the_results": {"notes": ["Charges from +3 to −1 were calculated, in a supercell of 72 atoms whose images lie 11.0 Å apart. There, at one mean-value k-point, away from Γ, VASP relaxed 17 defect structures with PBEsol, and then, with r²SCAN, the best at each charge that the defect held. A relaxation stops, often at its first step in the second functional, once it is predicted to gain under 4 meV more in the first or 8 meV in the second, and that gain is counted. One that runs out of steps may have up to 50 meV left. The size correction (after Kumagai and Oba) uses a static permittivity of 17.4 to 18.0 by axis. Of two sites it is on the one that is lowest at a charge of −1, by 1.52 eV in PBEsol. Its other charges were started only there, and on another site its levels may differ.", "VASP then ran HSE06 on four of the defect's structures and on the perfect cell, with the atoms held. Those are the states that were stable in r²SCAN or might become so, and the hybrid hasn't tested any other charge. The valence-band top is the perfect cell's highest level, moved by r²SCAN's step from its k-point to the true top, and the gap of 2.9 eV is HSE06's by our DFT code.", "The level (0/−1) lies 1.50 eV above the valence-band top and 1.37 eV below the conduction-band bottom.", "At a charge of −1, it has 2 Pd at 2.02 Å and 3 La at 2.49 to 2.63 Å, where O had 2 Pd at 2.03 to 2.06 Å and 3 La at 2.50 to 2.68 Å. At a charge of 0, with one unpaired electron and 58% of the atoms' spin on one N, it has 2 Pd at 1.94 Å and 3 La at 2.60 to 2.73 Å, where O had 2 Pd at 2.03 to 2.06 Å and 3 La at 2.50 to 2.68 Å. At a charge of +1, with two unpaired electrons and 47% of the atoms' spin on one N, it has 2 Pd at 1.91 Å and 2 La at 2.63 to 2.78 Å, where O had 2 Pd at 2.03 to 2.06 Å and 3 La at 2.50 to 2.68 Å (of which 1 La is now 2.88 Å away).", "Where a closed shell's last filled and first empty orbitals lay close in energy and were at least partly localised, our DFT code relaxed it in r²SCAN both without spin and as a triplet. For the charge of +1, where they lay 0.14 eV apart, the triplet was then relaxed in VASP too, and there it lies 0.25 eV lower than the closed shell, and so takes its place. Our DFT code then ran HSE06 on both spins, each held at its own structure in r²SCAN. The higher spin's energy is VASP's for the closed shell plus our DFT code's difference, and its atoms' spins are our DFT code's, by Hirshfeld's partition. In HSE06 the triplet at +1 is 0.49 eV lower than the closed shell, and takes its place. No state with opposed spins and no net moment was sought.", "At a charge of +1, HSE06 leaves a force of 0.7 eV/Å, net of any in the perfect cell, on an atom, so that state might gain up to some tenths of an eV by relaxing.", "Each charge's spin was chosen at a k-point that splits degenerate levels, and in PBEsol unless another came close there or a triplet was run as above, so a higher one may be the true one. Only the nearest neighbours are listed, so longer bonds may be left out.", "With two or more holes, this defect may have a lower structure than the search found, since the atoms around it can then bond or move in more ways than were tried. So the values that this is likeliest to change aren't given, and the others are for the structures that were found."]}, "run_times": {"this_property": ["Our DFT code, r²SCAN single point (18 atoms, 36 k-points): 9 s on 4 vCPUs (AMD EPYC).", "Our DFT code, HSE06 single point with band energies (18 atoms, 54 k-points, bands at 2 k-points): 1.9 min on 16 vCPUs (AMD EPYC).", "Our DFT code, r²SCAN single point with band energies (18 atoms, 90 k-points, bands at 4 k-points): 11 s on 4 vCPUs (AMD EPYC).", "Our DFT code, r²SCAN DFPT Γ-point phonons, permittivity and Born charges with their ground state (18 atoms, 54 k-points, further k-points of its own for the field's response): 55 s on 16 vCPUs (AMD EPYC).", "pydefect, finite-size charge corrections, 30 runs: 2 to 4 s each on 4 vCPUs, summing to 74 s.", "Our DFT code, r²SCAN relaxation of a supercell's atoms, to compare its spins, 4 runs (72 atoms, 1 k-point): from 89 s (2 steps) to 7.3 min (spin-polarised, 3 steps) on 4 vCPUs (Intel Xeon), summing to 17 min.", "Our DFT code, HSE06 single point of a supercell, to compare its spins, 2 runs (72 atoms, 1 k-point): 10 min and 14 min (spin-polarised) on 4 vCPUs (Intel Xeon).", "Its runs, timed or not, include those on the perfect crystal, and the semilocal search for the defect's structures."]}}